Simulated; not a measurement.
{"formula": "Li2MgI2Br2", "space_group": "Cmmm", "property": "relaxed structure and formation energy", "method": {"name": "r²SCAN+rVV10", "program": "our DFT code"}, "notes": ["A learned potential took the relaxation's first steps, and DFT finished it. No distortion of lower symmetry was looked for, except any that an order of spins or orbitals brings, so the crystal may be unstable against one.", "The values with spin–orbit coupling rest on a further run, with no atom moved. All the others leave it out. In our tests on six compounds, our DFT code and VASP differed by 0.01 eV per atom on average in the coupling's effect on the formation energy.", "The hull is built from a list of measured and predicted phases of these elements, in the same method. Most of those were relaxed by a learned potential and then loosely by DFT, which in a few left the potential's cell as it was.", "The formation energy is relative to bcc Li, hcp Mg, solid I₂ and solid Br₂.", "Our list of phases has no other structure of this formula, so none was compared.", "The gap of a halide in r²SCAN+rVV10 is typically 25 to 35% too narrow, by our tests.", "With spin–orbit coupling a gap in r²SCAN+rVV10 is usually too narrow, so it needn't be nearer the real one than the gap without."], "structure": {"cell": {"a": 7.982, "b": 11.608, "c": 4.016}, "sites": [["Li", "4e", 0.25, 0.25, 0], ["Mg", "2c", 0.5, 0, 0.5], ["I", "4g", 0.242, 0, 0], ["Br", "4j", 0, 0.2675, 0.5]], "relaxed_in": "r²SCAN+rVV10", "before_relaxation": {"source": "a calculated one, made by putting other elements into a structure from the Materials Project or the Crystallography Open Database and relaxing it with the learned potential PET-OMat", "space_group": "Cmmm", "cell": {"a": 8.145, "b": 11.776, "c": 4.091}, "sites": [["Li", "4e", 0.25, 0.25, 0], ["Mg", "2c", 0.5, 0, 0.5], ["I", "4g", 0.2459, 0, 0], ["Br", "4j", 0, 0.2694, 0.5]]}}, "values": {"formation_energy_eV_per_atom": -1.497, "energy_above_hull_meV_per_atom": 19, "cohesive_energy_eV_per_atom": 3.06, "band_gap_eV": 4.17, "gap_is_direct": true, "least_direct_gap_eV": 4.17, "density_g_per_cm3": 4.03, "volume_Å3_per_atom": 26.58, "magnetic_order": "none", "formation_energy_with_spin_orbit_eV_per_atom": -1.487, "band_gap_with_spin_orbit_eV": 3.91, "least_direct_gap_with_spin_orbit_eV": 4.02, "dimensions_of_bonding": 3, "is_polar": false, "nearest_neighbours_Å": {"Mg–Br": 2.7, "Li–Br": 2.84, "Mg–I": 2.88}, "neighbours": {"Li": "4 Br at 2.84 Å and 2 I at 2.90 Å [LiBr₄I₂ octahedron, angles 87 to 93°]", "Mg": "2 Br at 2.70 Å and 4 I at 2.88 Å [MgBr₂I₄ octahedron]", "I": "2 Mg at 2.88 Å and 2 Li at 2.90 Å", "Br": "1 Mg at 2.70 Å and 4 Li at 2.84 Å"}, "shortest_distances_of_other_pairs_Å": {"Li–Li": 3.99}, "lowest_mixture_of_other_formulas": [{"formula": "Li6MgBr8", "space_group": "Fm-3m", "share_of_atoms": 0.536, "formation_energy_eV_per_atom": -1.732, "structure_is_from": "the Materials Project"}, {"formula": "Li2MgI4", "space_group": "Cmmm", "share_of_atoms": 0.25, "formation_energy_eV_per_atom": -1.304, "structure_is_by_analogy": true}, {"formula": "MgI2", "space_group": "P-3m1", "share_of_atoms": 0.214, "formation_energy_eV_per_atom": -1.223, "structure_is_from": "the Materials Project"}], "energy_above_that_mixture_meV_per_atom": 19}, "notes_on_the_results": {"notes": ["Through its 2 I and 4 Br, Li shares edges with 4 Li and 4 Mg, and corners with 6 Li (Li–Br/I–Li 172 to 177°). Through its 4 I and 2 Br, Mg shares edges with 8 Li and 2 Mg.", "No moments survive from a start with parallel spins.", "The band gap is direct, at the zone-boundary point k = (0, 1, 0.5). Here k is in the reciprocal axes of the conventional cell."], "on_the_method": {"known_error": "On compounds with a large volume per atom in our tests, it missed measured formation enthalpies by 0.06 eV per atom and volumes by 1.7% on average. Its competing phases and elements may have used any of our builds. Put on one zero, their energies agreed within 0.13 meV per atom in nine of ten, but about one magnetic run in fifty ended in another state."}}, "run_times": {"relaxation_and_ground_state": ["The learned potential PET-MAD, first guess at the structure, which DFT may not use (7 atoms): 10 s on 4 vCPUs (Intel Xeon).", "Our DFT code, r²SCAN+rVV10 single point, 3 runs (7 atoms): from 10 s (32 k-points) to 12 s (224 k-points) on 4 vCPUs (Intel Xeon), summing to 34 s.", "Our DFT code, r²SCAN+rVV10 relaxation (7 atoms, 54 k-points, 5 steps): 15 s on 4 vCPUs (Intel Xeon).", "Our DFT code, r²SCAN+rVV10 single point with band energies, 2 runs (7 atoms, 54 k-points): 5 s (bands at 11 k-points) and 15 s (bands at 74 k-points) on 4 vCPUs (Intel Xeon).", "Our DFT code, r²SCAN+rVV10+SOC single point with band energies (7 atoms, 32 k-points, bands at 11 k-points): 22 s on 4 vCPUs (Intel Xeon).", "Our DFT code, r²SCAN+rVV10+SOC single point with band energies (7 atoms, 32 k-points, with a search for the band edges over many further k-points): 10 s on 16 vCPUs (Intel Xeon).", "Together these used 9.4 vCPU-minutes."]}}